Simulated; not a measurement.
{"formula": "Ra2BiI", "space_group": "R-3m", "property": "electric field gradients and quadrupole couplings", "method": {"name": "r²SCAN+rVV10", "program": "dft", "known_error": "In our tests on 74 crystals, 83 quadrupole couplings of various elements lay typically 10% from the measured ones, and within 25% four times in five, though small ones can be far off."}, "notes": ["The gradients are for atoms at rest. Vzz is the tensor's principal value of largest size. A coupling is the size of eQVzz/h, for the isotope's tabulated quadrupole moment Q (Stone, IAEA, INDC(NDS)-0833, 2021, and for Bi arXiv:2503.19488). The gradients are calculated with harder PAW data than usual, which can change the gradients at elements other than Bi by about a tenth.", "Spin–orbit coupling is left out, which can move the gradients at and beside Bi and I. In our tests it moved some heavy elements' by next to nothing, and Bi's in Bi₂Se₃ by over half.", "The remaining notes are on the crystal's structure and ground state.", "Nearly all the compounds of Ra from which the hull is built are copies of like elements' compounds, so a missing competing phase is likelier than usual.", "The ground state's two gaps alone don't show whether spin–orbit coupling has inverted the bands.", "Without spin–orbit coupling, the gap in r²SCAN+rVV10 of a compound of Pb, Bi or Po can be far wider than the real one, as it is in PbTe and Bi₂Te₃.", "With spin–orbit coupling a gap in r²SCAN+rVV10 is usually too narrow, unless the bands are inverted, so it needn't be nearer the real one than the gap without."], "values": {"sites": {"Ra": {"Vzz_1e21_V_per_m2": 10.3, "asymmetry": 0.0}, "Bi": {"Vzz_1e21_V_per_m2": 10.4, "asymmetry": 0.0, "Vzz_axis": "along c", "isotope": "209Bi", "quadrupole_coupling_size_MHz": 106, "highest_NQR_line_MHz": 17.7}, "I": {"Vzz_1e21_V_per_m2": -4.86, "asymmetry": 0.0, "isotope": "127I", "quadrupole_coupling_size_MHz": 80.8, "highest_NQR_line_MHz": 24.2}}}, "structure": {"cell": {"a": 5.262, "c": 25.153}, "sites": [["Ra", "6c", 0, 0, 0.2591], ["Bi", "3a", 0, 0, 0], ["I", "3b", 0, 0, 0.5]], "relaxed_in": "r²SCAN+rVV10", "starting_structure": "a guess, made by putting other elements into another crystal's structure, with its cell estimated from like compounds, by learned potentials and a fit to DFT's volumes"}, "ground_state": {"method": "r²SCAN+rVV10", "program": "dft", "energy_above_hull_meV_per_atom": 0, "magnetic_order": "none"}, "notes_on_the_results": {"notes": ["By Löwdin's projections, Bi's p orbital along the axis of Vzz holds 1.33 electrons, and the two across it 1.32 each on average. These counts move charge from anions to cations, so they compare only between sites with like neighbours, and to about 0.03 electron. In our tests an imbalance of under 0.2 electron followed the gradient poorly."]}, "run_times": {"this_property": ["r²SCAN+rVV10 single point with electric field gradients (4 atoms, 196 k-points, 800 eV cutoff): 40 s on 4 vCPUs (Intel Xeon).", "r²SCAN+rVV10 single point (4 atoms, 196 k-points): 45 s on 4 vCPUs (Intel Xeon).", "Together these used 5.7 vCPU-minutes."]}}